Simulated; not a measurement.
{"formula": "SbO(PO4)", "space_group": "C2/c", "property": "Seebeck coefficient against doping and temperature", "of": {"carriers": "holes"}, "method": {"name": "Boltzmann equation at a constant relaxation time, on HSE06's bands with spin–orbit coupling, as our own script fitted them to its levels and r²SCAN's", "program": "The DFT code and BoltzTraP2 26.3.1"}, "notes": ["BoltzTraP2 interpolated the bands from 153 k-points that symmetry leaves distinct, and misses further points near the edges by about 1 meV.", "Each mass is that of one parabolic band with as many holes and the same conductivity or Seebeck coefficient.", "The values without an axis are for grains of all orientations side by side. In so low a symmetry the axes are the conductivity's principal ones, which are found anew at each doping and temperature.", "While one sign of carrier conducts, the coefficient depends on how the relaxation time changes with energy, and not on its length. The second set of values has scattering in proportion to the density of states, which in doped crystals missed measurements by more, nearly always falling short, and sometimes had the wrong sign.", "Doping only moves the Fermi level in the static crystal's bands, which is crude at 10²¹ per cm³. Phonon drag and polarons are left out, and whether the crystal can be so doped or so heated isn't calculated.", "The remaining notes are on the crystal's structure and ground state.", "The gap in r²SCAN is typically 20 to 30% too narrow, by our tests."], "caution": "Some of these results are doubtful; see the notes after them.", "values": {"net_doping_per_cm3": [1e+18, 1e+19, 1e+20, 1e+21], "seebeck_coefficient_microvolt_per_K": {"300 K": [714, 516, 323, 150], "600 K": [814, 615, 418, 226], "900 K": [860, 662, 463, 267]}, "seebeck_coefficient_with_scattering_by_density_of_states_microvolt_per_K": {"300 K": [599, 402, 211, 65], "600 K": [730, 532, 336, 154], "900 K": [799, 601, 403, 213]}, "seebeck_coefficient_by_axis_microvolt_per_K": {"best conducting": {"300 K": [719, 521, 330, 158], "600 K": [818, 620, 422, 228], "900 K": [861, 663, 465, 268]}, "second": {"300 K": [717, 518, 322, 144], "600 K": [807, 608, 411, 219], "900 K": [852, 653, 455, 259]}, "third": {"300 K": [696, 498, 306, 141], "600 K": [816, 618, 420, 233], "900 K": [873, 675, 477, 283]}}, "conductivity_over_relaxation_time_1e18_per_ohm_m_s": {"300 K": [0.007, 0.07, 0.68, 5.6], "600 K": [0.0043, 0.043, 0.43, 3.9], "900 K": [0.0032, 0.032, 0.32, 3.1]}, "conductivity_over_relaxation_time_by_axis_1e18_per_ohm_m_s": {"best conducting": {"300 K": [0.0097, 0.096, 0.94, 8.3], "600 K": [0.0063, 0.063, 0.63, 5.8], "900 K": [0.0048, 0.048, 0.48, 4.6]}, "second": {"300 K": [0.0078, 0.078, 0.76, 6.0], "600 K": [0.0046, 0.046, 0.46, 4.2], "900 K": [0.0034, 0.034, 0.33, 3.1]}, "third": {"300 K": [0.0035, 0.035, 0.34, 2.5], "600 K": [0.002, 0.02, 0.2, 1.8], "900 K": [0.0016, 0.016, 0.16, 1.5]}}, "fermi_level_below_the_valence_band_top_eV": {"300 K": [-0.14, -0.08, -0.02, 0.05], "600 K": [-0.37, -0.25, -0.13, 0.0], "900 K": [-0.61, -0.43, -0.25, -0.07]}, "conductivity_mass_in_electron_masses": {"300 K": [4.0, 4.0, 4.1, 5.0], "600 K": [6.5, 6.5, 6.6, 7.2], "900 K": [8.7, 8.7, 8.7, 9.2]}, "seebeck_mass_in_electron_masses": {"300 K": [5.5, 5.5, 5.7, 6.1], "600 K": [6.0, 6.0, 6.0, 6.0], "900 K": [5.7, 5.7, 5.7, 5.6]}, "highest_power_factor_over_relaxation_time_1e10_W_per_m_K2_s": {"300 K": 13, "600 K": 20, "900 K": 22}, "doping_at_that_power_factor_per_cm3": {"300 K": 8e+20, "600 K": 1e+21, "900 K": 1e+21}, "seebeck_coefficient_at_that_power_factor_microvolt_per_K": {"300 K": 163, "600 K": 226, "900 K": 267}, "gap_of_these_bands_eV": 4.84}, "structure": {"cell": {"a": 6.794, "b": 8.089, "c": 7.06, "beta": 115.98}, "sites": [["Sb", "4a", 0, 0, 0], ["P", "4e", 0, 0.3323, 0.25], ["O", "4e", 0, 0.9097, 0.25], ["O", "8f", 0.0903, 0.2234, 0.1271], ["O", "8f", 0.1837, 0.4425, 0.4033]], "relaxed_in": "r²SCAN", "starting_structure": "a measured one from the Crystallography Open Database"}, "ground_state": {"method": "r²SCAN", "program": "dft", "energy_above_hull_meV_per_atom": 0, "magnetic_order": "none"}, "notes_on_the_results": {"notes": ["The bands are r²SCAN's, corrected by a fit to HSE06's own levels at 45 k-points. Near the edges the fit misses a point that is left out of it by about 7 meV, on average.", "The bands have a gap of 4.84 eV, against a gap of 3.70 eV in r²SCAN with spin–orbit coupling.", "Within 0.3 eV of their top, the valence bands have maxima at Γ (one valley), at the zone-boundary point k = (0.5, 0.5, 0) (2 valleys, 0.04 eV lower), at a point near k = (0.53, 0, 0.23) (2 valleys, 0.13 eV lower), at the zone-boundary point k = (0, 0, 0.5) (one valley, 0.25 eV lower) and further off at other points. Here k is in the reciprocal axes of the conventional cell. Valleys with a barrier of under 15 meV between them count as one.", "The highest power factor is sought among the dopings of 10¹⁷ to 10²¹ per cm³ that give the coefficient the carriers' own sign, and leave the Fermi level within 0.5 eV of the gap. At 600 and 900 K it is still rising at one of those limits.", "The remaining notes are on the crystal's structure and ground state.", "Learned potentials relaxed some other structures of this formula and put them higher, and DFT didn't calculate them, so one may still be lower."], "on_the_method": {"known_error": "In our only tests with gaps over 1 eV in r²SCAN, on three oxides and TiCoSb, whose gaps reach 2.2 eV, it fell short of all 14 measured coefficients, typically by a third."}}, "run_times": {"this_property": ["r²SCAN+SOC single point with band energies, 6 runs (14 atoms, 63 k-points): from 7 s (bands at 13 k-points) to 23 s (bands at 72 k-points) on 16 vCPUs (AMD EPYC), summing to 88 s.", "Gaussian-process model of a hybrid's correction to the bands, 3 runs: 2 s each on 4 vCPUs (AMD EPYC), summing to 6 s.", "HSE06+SOC single point with band energies, 2 runs (14 atoms, 24 k-points, light settings): 88 s (bands at 15 k-points) and 1.8 min (bands at 19 k-points) on 16 vCPUs (AMD EPYC).", "BoltzTraP2, band interpolation and Boltzmann transport (14 atoms, 10 bands, 153 irreducible k-points): 8 s on 4 vCPUs (AMD EPYC).", "BoltzTraP2, band interpolation and search for valleys (14 atoms, 10 bands, 153 irreducible k-points): 4 s on 4 vCPUs (AMD EPYC).", "Together these used 76 vCPU-minutes."]}}